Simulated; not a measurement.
{"series": "Single impacts of Ar on bare TiN(100), after adding 8.4 Cl per nm², along the normal, aimed at point 1 of an evenly scattered sequence", "what_changes": "the impact's energy", "about": "These values are gathered from the members' own records, and the series may have further members that aren't given here. A pair of members is compared in the methods that have both. The methods disagree on it if two put it in opposite orders, each by more than any stated margin, and it's otherwise too close to tell if one is within that margin. Signs are counted likewise. A percentage is null where the mean size is within the margin. Agreement between methods doesn't show that they're right.", "quantities": [{"quantity": "the share of its energy that the projectile takes away, in %", "methods_and_checks": ["Each value is from one trajectory of a neutral atom into a slab at rest, by Born–Oppenheimer dynamics in VASP in the functional that is named. It hasn't been checked against measurements. The periodic cells are small, which can change what leaves and the damage. Such cells were tested against much larger ones with Ar, on a learned potential. Where either cell lost an atom off its top, both lost as many in about 70%. The counts of broken bonds differed by 28% of their mean. Bonds are judged by distance."], "members": [{"member": "25 eV", "note": "In r²SCAN: The Ar is reflected, and keeps 2.54 eV (10.2% of its energy). Nothing else leaves within 257 fs. Once relaxed, atoms of the slab that have moved by over 1 Å: 2 Cl (the deepest began 2.2 Å above the host's top). The furthest move is 2.24 Å. Bonds between its remaining atoms that are broken: 2 Ti–Cl. New ones: 2 Ti–Cl (2.23 to 2.25 Å).", "r²SCAN": 10.2}, {"member": "50 eV", "note": "In r²SCAN: The Ar is reflected, and keeps 4.75 eV (9.5% of its energy). Nothing else leaves within 307 fs. Once relaxed, atoms of the slab that have moved by over 1 Å: 3 Cl (the deepest began 2.2 Å above the host's top). The furthest move is 2.50 Å. Bonds between its remaining atoms that are broken: 3 Ti–Cl. New ones: 3 Ti–Cl (2.22 to 2.24 Å).", "r²SCAN": 9.5}]}, {"quantity": "the projectile's greatest depth beneath the host's highest atom, in Å", "methods_and_checks": ["Each value is from one trajectory of a neutral atom into a slab at rest, by Born–Oppenheimer dynamics in VASP in the functional that is named. It hasn't been checked against measurements."], "members": [{"member": "25 eV", "r²SCAN": -0.9}, {"member": "50 eV", "r²SCAN": -0.01}]}, {"quantity": "the greatest kinetic energy of any of the slab's atoms, in eV", "methods_and_checks": ["Each value is from one trajectory of a neutral atom into a slab at rest, by Born–Oppenheimer dynamics in VASP in the functional that is named. It hasn't been checked against measurements."], "members": [{"member": "25 eV", "r²SCAN": 5.5}, {"member": "50 eV", "r²SCAN": 10.49}]}, {"quantity": "the potential energy at the step with the greatest force on the projectile, in eV", "methods_and_checks": ["Single points in VASP on structures from one r²SCAN trajectory for each member, counted from the slab at rest and the projectile far away. All the methods share those structures, and what an impact leaves is partly chance, so their agreement doesn't make a jump between members a trend. No such energy has been checked against a measurement."], "members": [{"member": "25 eV", "r²SCAN": 12.78, "r²SCAN+rVV10": 12.49, "PBEsol": 11.6, "RPBE": 13.71}, {"member": "50 eV", "r²SCAN": 21.49, "r²SCAN+rVV10": 21.2, "PBEsol": 19.93, "RPBE": 22.24}], "agreement": {"margin": 0.2, "all methods": {"on_each_member's_sign": {"agree": 2, "disagree": 0}, "on_each_pair's_order": {"agree": 1, "disagree": 0}}, "r²SCAN+rVV10 against r²SCAN": {"on_each_member's_sign": {"agree": 2, "disagree": 0}, "on_each_pair's_order": {"agree": 1, "disagree": 0}, "mean_difference": -0.29, "mean_absolute_difference_as_percent_of_the_mean_size": 1.7, "mean_absolute_difference_in_changes_between_members_as_percent_of_their_mean_size": 0.0}, "PBEsol against r²SCAN": {"on_each_member's_sign": {"agree": 2, "disagree": 0}, "on_each_pair's_order": {"agree": 1, "disagree": 0}, "mean_difference": -1.37, "mean_absolute_difference_as_percent_of_the_mean_size": 8.0, "mean_absolute_difference_in_changes_between_members_as_percent_of_their_mean_size": 4.4}, "RPBE against r²SCAN": {"on_each_member's_sign": {"agree": 2, "disagree": 0}, "on_each_pair's_order": {"agree": 1, "disagree": 0}, "mean_difference": 0.84, "mean_absolute_difference_as_percent_of_the_mean_size": 4.9, "mean_absolute_difference_in_changes_between_members_as_percent_of_their_mean_size": 2.1}}}, {"quantity": "the lasting energy of the relaxed slab and of all that left it, in eV", "methods_and_checks": ["Single points in VASP on structures from one r²SCAN trajectory for each member, counted from the slab at rest and the projectile far away. All the methods share those structures, and what an impact leaves is partly chance, so their agreement doesn't make a jump between members a trend. No such energy has been checked against a measurement. The periodic cells are small, which can change what leaves and the damage. Such cells were tested against much larger ones with Ar, on a learned potential. Where either cell lost an atom off its top, both lost as many in about 70%. The counts of broken bonds differed by 28% of their mean. Bonds are judged by distance."], "members": [{"member": "25 eV", "note": "One k-point couples the damage to its periodic images, so each method's value includes -0.01 eV, by which a shifted 2×2 mesh changes r²SCAN's on the same structures.", "r²SCAN": 0.91, "r²SCAN+rVV10": 0.89, "PBEsol": 0.77, "RPBE": 1.0}, {"member": "50 eV", "note": "One k-point couples the damage to its periodic images, so each method's value includes -0.01 eV, by which a shifted 2×2 mesh changes r²SCAN's on the same structures.", "r²SCAN": 0.89, "r²SCAN+rVV10": 0.86, "PBEsol": 0.75, "RPBE": 0.99}], "agreement": {"margin": 0.3, "all methods": {"on_each_member's_sign": {"agree": 2, "disagree": 0}, "on_each_pair's_order": {"agree": 0, "disagree": 0, "too_close_to_tell": 1}}, "r²SCAN+rVV10 against r²SCAN": {"on_each_member's_sign": {"agree": 2, "disagree": 0}, "on_each_pair's_order": {"agree": 0, "disagree": 0, "too_close_to_tell": 1}, "mean_difference": -0.025, "mean_absolute_difference_as_percent_of_the_mean_size": 2.8, "mean_absolute_difference_in_changes_between_members_as_percent_of_their_mean_size": null}, "PBEsol against r²SCAN": {"on_each_member's_sign": {"agree": 2, "disagree": 0}, "on_each_pair's_order": {"agree": 0, "disagree": 0, "too_close_to_tell": 1}, "mean_difference": -0.14, "mean_absolute_difference_as_percent_of_the_mean_size": 15.6, "mean_absolute_difference_in_changes_between_members_as_percent_of_their_mean_size": null}, "RPBE against r²SCAN": {"on_each_member's_sign": {"agree": 2, "disagree": 0}, "on_each_pair's_order": {"agree": 0, "disagree": 0, "too_close_to_tell": 1}, "mean_difference": 0.095, "mean_absolute_difference_as_percent_of_the_mean_size": 10.6, "mean_absolute_difference_in_changes_between_members_as_percent_of_their_mean_size": null}}}]}